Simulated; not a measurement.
{"formula": "Ba3CrHf2O9", "space_group": "C2/m", "property": "band gap", "method": {"name": "HSE06, without phonons or spin–orbit coupling, but for the values that name the coupling", "program": "dft", "known_error": "In our tests on 44 magnetic insulators of 3d metals, HSE06 missed the measured gap, mostly an edge of absorption, by 0.7 eV on average, and was usually too wide."}, "notes": ["Whether the gap is direct is judged in the zone of the magnetic cell, which is twice as large as the crystal's primitive cell and folds its bands.", "That is with the moments along c, and is only an estimate, since a magnet's band edges may be other states in the two methods.", "The remaining notes are on the crystal's structure and ground state.", "r²SCAN+U can choose the wrong magnetic order, or give one to a crystal that really has none.", "With a U, an order of the d orbitals can distort a crystal far more than it really does."], "structure": {"cell": {"a": 10.05, "b": 5.754, "c": 7.084, "beta": 90.65}, "sites": [["Ba", "2a", 0, 0, 0], ["Ba", "4i", 0.3328, 0, 0.6629], ["Cr", "2c", 0, 0, 0.5], ["Hf", "4i", 0.3329, 0, 0.1738], ["O", "2b", 0, 0.5, 0], ["O", "4e", 0.25, 0.25, 0], ["O", "4i", 0.1649, 0, 0.3397], ["O", "8j", 0.0779, 0.2379, 0.6578]], "relaxed_in": "r²SCAN+U (U = 1 eV on Cr)", "starting_structure": "a calculated one from the Alexandria database"}, "values": {"band_gap_eV": 2.12, "gap_type": "indirect", "least_direct_gap_eV": 2.16, "band_gap_with_spin_orbit_eV": 2.12, "sizes_of_the_largest_moments_within_atomic_spheres_μB": {"Cr": 1.72}}, "ground_state": {"method": "r²SCAN+U", "program": "dft", "energy_above_hull_meV_per_atom": 40, "band_gap_eV": 0.63, "band_gap_with_spin_orbit_eV": 0.63, "magnetic_order": "antiferromagnetic"}, "notes_on_the_results": {"notes": ["Spin–orbit coupling doesn't change the gap in r²SCAN+U on this structure, and so is taken not to change HSE06's.", "The remaining notes are on the crystal's structure and ground state.", "The crystal's relaxation began in space group P-3m1 with 15 atoms in the primitive cell, and didn't keep that symmetry."]}, "run_times": {"this_property": ["HSE06 single point with band energies (30 atoms, 24 k-points, bands at 4 k-points, spin-polarised): 2.2 min on 16 vCPUs (AMD EPYC)."]}}